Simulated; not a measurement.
{"formula": "SrCu2Si2", "space_group": "I4/mmm", "property": "optical response and colour of a metal", "method": {"name": "r²SCAN", "program": "dft", "known_error": "In our tests on 21 metals, its reflectance near 633 nm missed the measured one by 4 percentage points in the median, but by 19 to 28 in copper, TiN and AuAl₂, and in an earlier test by 38 in VN."}, "notes": ["The spectrum is that of independent particles, without local fields or spin–orbit coupling. The free electrons' damping isn't calculated, but taken as 0.1 eV. The transitions between bands are smeared by 0.1 eV, and their lifetimes, which would smooth peaks and dips, are left out.", "A reflectance is a flat surface's at normal incidence, and the colour is that of its mirror reflection in daylight. They and ε are means over polarisations. The film is free-standing and has that mean ε, and the sunlight is AM1.5G. The sphere is far smaller than the wavelength, and a value for a range is a mean over photon energy. The dip is the lowest clear local minimum from 390 to 750 nm, and its place is only rough.", "r²SCAN puts the filled d bands of Cu too high, so any transitions from them begin too low, in a true metal by some tenths of an eV.", "The lowest plasmon is taken as the first energy at which ε₁ rises through zero with an ε₂ under 2, or under 5 if that zero is sharp. The strongest peak of energy loss can lie far higher. Over 8 eV ε₁ often grazes zero, so the plasmon can be many eV wide, and another zero could have counted. Its energy hasn't been tested against measurement."], "values": {"unscreened_plasma_energy_of_free_electrons_eV": 5.82, "least_unscreened_plasma_energy_over_polarisations_eV": 5.44, "polarisation_of_plasmon_and_onset": "along c", "lowest_plasmon_eV": 14.39, "interband_onset_eV": null, "reflectance_percent": {"450 nm": 37, "550 nm": 37, "633 nm": 41, "650 nm": 42}, "permittivity_at_633_nm": {"ε1": 0.66, "ε2": 8.2}, "dip_in_reflectance": {"wavelength_nm": 470, "reflectance_percent": 36}, "interband_ε2": {"0.5 eV": 25, "0.75 eV": 20, "1 eV": 12, "1.25 eV": 9.7, "1.5 eV": 8.4, "2 eV": 7.9, "3 eV": 11, "5 eV": 7.0}, "colour_CIELAB": {"L*": 68, "a*": 2, "b*": 0, "C*": 2}, "sunlight_absorbed_by_an_opaque_piece_percent": 44, "daylight_through_a_10_nm_film_percent": 43, "width_of_hyperbolic_range_eV": 0.0, "absorption_of_a_small_sphere_in_water_um2_per_um3": {"400 to 700 nm": 20, "700 to 1350 nm": 10}, "mean_interband_ε2_from_800_to_2500_nm": 14}, "structure": {"cell": {"a": 4.178, "c": 9.885}, "sites": [["Sr", "2a", 0, 0, 0], ["Cu", "4d", 0, 0.5, 0.25], ["Si", "4e", 0, 0, 0.3755]], "relaxed_in": "r²SCAN", "starting_structure": "a measured one from the Crystallography Open Database"}, "ground_state": {"method": "r²SCAN", "program": "dft", "energy_above_hull_meV_per_atom": 16, "magnetic_order": "none"}, "notes_on_the_results": {"notes": ["The free electrons' plasma energy is 5.82 eV (5.4 across c and 6.5 along c). The plasmon is given for light polarised along c, where the crystal conducts best. That polarisation's ε₁ first rises through zero at 2.13 eV, but with an ε₂ of 6.3 that is too damped to count as a plasmon. The lowest zero that is sharp, or has little loss, is the plasmon at 14.39 eV.", "Up to 8 eV, the mean ε₂ of the transitions between bands has a local peak of 13 at 3.9 eV. For light polarised along c, the ε₂ of the transitions between bands is already over 1 at 0.3 eV, the lowest energy that is looked at, so no onset is given. A clear window, in which it stays under 1 just above the plasmon, is looked for only where the plasmon lies under 5 eV.", "At 633 nm, by axis, ε is 2.6 + 9.3i across c and −3.3 + 6.1i along c. Depending on the polarisation, it reflects 36% across c and 49% along c, a contrast of 13 points.", "Between 0.5 and 5 eV, a small sphere of it in water absorbs with its most prominent peak at 1.96 eV, where its cross-section for each volume is 22 μm² per μm³ and ε is −3.2 + 6.1i for the polarisation that absorbs most. By 5 eV that cross-section has risen further, to 73. The sphere's plasmon needs ε₁ near −3.5 and a small ε₂.", "From 1.74 eV to 2.12 eV, ε₁ is negative for one polarisation and positive for another. But to count as hyperbolic it has to be larger in size than ε₂ in both, and no such range is 0.05 eV wide. Within that stretch it comes nearest at 2.03 eV, where ε is 3.2 + 9.8i across c and −1.9 + 6.0i along c."]}, "run_times": {"this_property": ["r²SCAN single point with independent-particle optics (5 atoms, 864 k-points, 32 empty bands): 2.7 min on 4 vCPUs (AMD EPYC)."]}}